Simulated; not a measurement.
{"material": "amorphous Ga₂Zr₂O₇ on InGaAs₂", "family": "amorphous insulators on silicon, germanium and other cubic channels", "design": {"channel": "InGaAs2", "host": "Ga", "guest": "Zr", "share": 0.5, "nitrogen": 0}, "what": "one cell of amorphous Ga₂Zr₂O₇", "formula": "Ga20Zr20O70", "method": "Quenched from the melt with the learned potential PET-MAD, which also gave the vibrations, and relaxed with its cell in r²SCAN (our DFT code). The gap with vibrations is from one snapshot, so its difference from the gap at rest is noisy. A gap is at Γ. It passes over one filled level for every 20 anions, and up to as many empty ones that are spread over fewer than ten atoms. The optical permittivity is from r²SCAN in VASP.", "check_against_measurements": {"summary": "This method failed its check, against internal photoemission from one group on 12 channels and photoemission from seven groups on silicon. Between channels, a change in the insulator's conduction edge over the channel's valence edge was 0.68 eV off (root mean square), where 0.5 was allowed and predicting no change gives 0.70. A change of insulator was 0.69 eV off for electrons, against 0.64, and 0.87 for holes, against 0.92. Without silica, both were about twice as far off as predicting no change. Against internal photoemission, the conduction edges of insulators other than silica lay 0.5 eV too low on silicon, on average, and 0.5 eV too high on germanium. Barriers for holes were 0.7 eV too high on average, and Al₂O₃'s and HfO₂'s on silicon 0.9 to 2.3 eV too high. Nine of the alloy channels weren't compared, SiGe among them. The channel's gap, which the barrier for electrons subtracts, is unchecked, as are the density, the permittivity and the bonds.", "properties": {}}, "caveats": ["By our own rule, a cell is partly crystallised if its cations' strongest Bragg peak is over half a perfect crystal's. Glassy ones have 0.15 to 0.4 of it, and some lie between.", "The hybrid's gaps of these glasses can miss those of real films by about 2 eV either way. Silica's is 9.9 eV against a measured 8.9 (Afanas'ev and Stesmans, 2000)."], "quench_ps": 13.8, "partly_crystallised": false, "density_g_cm3": 4.835, "optical_permittivity_zz": 3.722, "gap_ev": {"r2scan": 4.041, "hse06": 5.133, "dielectric_dependent_pbe0": 6.059, "dielectric_dependent_pbe0_with_vibrations": 5.815}, "cations": {"Ga": {"anions_around": 4.6, "median_bond_angstrom": 1.886}, "Zr": {"anions_around": 6.25, "median_bond_angstrom": 2.136}}, "largest_force_left_ev_angstrom": 0.037, "structure_from_learned_potential": {"lattice_angstrom": [[11.414, 0.0, 0.0], [0.0, 11.414, 0.0], [0.0, 0.0, 11.414]], "sites_fractional": [["O", 0.3545, 0.223, 0.6945], ["Ga", 0.4416, 0.3341, 0.6079], ["O", 0.2875, 0.4662, 0.7503], ["O", 0.5388, 0.4434, 0.1245], ["Ga", 0.9058, 0.2316, 0.2642], ["O", 0.9696, 0.5263, 0.9786], ["Ga", 0.1525, 0.0806, 0.4199], ["O", 0.6319, 0.6255, 0.7496], ["O", 0.5393, 0.3556, 0.7324], ["Zr", 0.9808, 0.9997, 0.156], ["O", 0.6786, 0.7718, 0.5467], ["Zr", 0.9235, 0.2102, 0.5732], ["O", 0.5328, 0.0645, 0.5799], ["Zr", 0.2916, 0.5987, 0.6241], ["O", 0.1517, 0.59, 0.302], ["O", 0.3425, 0.4405, 0.5334], ["O", 0.2094, 0.2717, 0.0977], ["Zr", 0.7754, 0.2105, 0.9079], ["Ga", 0.3876, 0.8434, 0.2375], ["O", 0.0024, 0.3533, 0.2016], ["O", 0.0447, 0.7037, 0.1403], ["Ga", 0.5124, 0.2376, 0.8716], ["Ga", 0.2913, 0.0528, 0.8977], ["O", 0.832, 0.1605, 0.7227], ["Zr", 0.9576, 0.434, 0.8126], ["O", 0.623, 0.2588, 0.9951], ["O", 0.3841, 0.3263, 0.9172], ["O", 0.1394, 0.3519, 0.3951], ["Ga", 0.1466, 0.2688, 0.2469], ["Zr", 0.1063, 0.7736, 0.298], ["O", 0.6262, 0.9932, 0.0986], ["O", 0.9824, 0.349, 0.6611], ["Zr", 0.536, 0.7278, 0.4305], ["O", 0.043, 0.1021, 0.0452], ["O", 0.446, 0.2577, 0.4625], ["Zr", 0.7612, 0.7283, 0.7097], ["O", 0.7854, 0.0781, 0.5142], ["Zr", 0.8182, 0.7502, 0.4269], ["O", 0.8017, 0.2753, 0.1315], ["Zr", 0.8988, 0.915, 0.8712], ["O", 0.1913, 0.1719, 0.8609], ["Ga", 0.2623, 0.3121, 0.8021], ["Zr", 0.2003, 0.5609, 0.8929], ["O", 0.701, 0.4247, 0.5481], ["O", 0.61, 0.138, 0.3214], ["O", 0.1517, 0.9181, 0.4064], ["O", 0.8471, 0.7396, 0.8749], ["Zr", 0.2029, 0.8331, 0.7847], ["Zr", 0.3692, 0.3602, 0.0899], ["O", 0.4398, 0.6602, 0.5529], ["O", 0.4522, 0.8935, 0.4217], ["O", 0.8013, 0.5312, 0.1222], ["O", 0.1336, 0.3846, 0.8858], ["Ga", 0.1715, 0.8067, 0.0548], ["O", 0.2977, 0.7534, 0.3504], ["O", 0.8448, 0.0776, 0.2515], ["O", 0.3235, 0.9739, 0.7553], ["O", 0.9429, 0.8205, 0.3288], ["O", 0.2711, 0.1798, 0.3439], ["O", 0.9064, 0.743, 0.5842], ["O", 0.926, 0.8705, 0.0441], ["O", 0.1277, 0.7233, 0.9247], ["O", 0.6874, 0.4201, 0.2931], ["Ga", 0.9043, 0.4093, 0.0826], ["O", 0.4638, 0.2187, 0.1662], ["O", 0.476, 0.5893, 0.312], ["Ga", 0.0967, 0.2381, 0.978], ["Zr", 0.4445, 0.0929, 0.3847], ["Ga", 0.9899, 0.6077, 0.6212], ["O", 0.298, 0.6751, 0.7922], ["O", 0.3039, 0.7465, 0.1319], ["O", 0.6243, 0.1444, 0.802], ["O", 0.8708, 0.2907, 0.4126], ["O", 0.3978, 0.0016, 0.2204], ["O", 0.0685, 0.5752, 0.762], ["Ga", 0.6613, 0.8647, 0.1805], ["Zr", 0.6928, 0.0556, 0.6673], ["Ga", 0.3844, 0.071, 0.6464], ["Zr", 0.6294, 0.2928, 0.1805], ["O", 0.2922, 0.5239, 0.0571], ["O", 0.1326, 0.9076, 0.1794], ["O", 0.0628, 0.1259, 0.5428], ["O", 0.6951, 0.6408, 0.3628], ["O", 0.5341, 0.7735, 0.2258], ["O", 0.237, 0.7859, 0.6096], ["O", 0.7578, 0.9096, 0.7443], ["O", 0.8302, 0.0564, 0.9445], ["O", 0.7789, 0.3836, 0.8327], ["Ga", 0.0694, 0.4952, 0.4033], ["Ga", 0.7357, 0.0454, 0.3649], ["Ga", 0.3081, 0.3396, 0.4084], ["Zr", 0.8958, 0.6818, 0.046], ["O", 0.7127, 0.8867, 0.3394], ["O", 0.9417, 0.2966, 0.9486], ["O", 0.3064, 0.0372, 0.5099], ["O", 0.0448, 0.9085, 0.781], ["O", 0.124, 0.5774, 0.536], ["O", 0.7351, 0.7316, 0.1272], ["Ga", 0.7893, 0.4358, 0.4184], ["Ga", 0.2904, 0.8682, 0.482], ["O", 0.3225, 0.4094, 0.2613], ["O", 0.8508, 0.5571, 0.6998], ["Ga", 0.4873, 0.0671, 0.0988], ["Zr", 0.6404, 0.5795, 0.2041], ["Zr", 0.6806, 0.4639, 0.7115], ["Zr", 0.3164, 0.5902, 0.2352], ["O", 0.2399, 0.9139, 0.9513], ["O", 0.4338, 0.0996, 0.9505], ["O", 0.054, 0.1373, 0.2871], ["O", 0.9133, 0.5464, 0.4261]]}, "structure_after_r2scan": {"lattice_angstrom": [[11.346, 0.115, -0.172], [0.115, 11.534, 0.095], [-0.172, 0.095, 11.391]], "sites_fractional": [["O", 0.3493, 0.2281, 0.6888], ["Ga", 0.446, 0.3312, 0.6071], ["O", 0.2885, 0.4705, 0.75], ["O", 0.5461, 0.4388, 0.1261], ["Ga", 0.9122, 0.2338, 0.2762], ["O", 0.9636, 0.5263, 0.9768], ["Ga", 0.1559, 0.0838, 0.4075], ["O", 0.626, 0.6173, 0.7551], ["O", 0.5397, 0.3479, 0.7381], ["Zr", 0.9698, 0.0192, 0.126], ["O", 0.6663, 0.7703, 0.5467], ["Zr", 0.9273, 0.1886, 0.5883], ["O", 0.5239, 0.0676, 0.5885], ["Zr", 0.293, 0.6005, 0.6198], ["O", 0.1589, 0.5933, 0.3047], ["O", 0.35, 0.4438, 0.5326], ["O", 0.2095, 0.2908, 0.099], ["Zr", 0.7813, 0.2055, 0.9174], ["Ga", 0.3766, 0.8506, 0.2254], ["O", 0.9984, 0.3683, 0.2179], ["O", 0.0344, 0.7029, 0.14], ["Ga", 0.5148, 0.2323, 0.8745], ["Ga", 0.2835, 0.0515, 0.8976], ["O", 0.8489, 0.1148, 0.746], ["Zr", 0.9553, 0.431, 0.8145], ["O", 0.6284, 0.2505, 0.9999], ["O", 0.3869, 0.3236, 0.9187], ["O", 0.1494, 0.3566, 0.3966], ["Ga", 0.149, 0.2812, 0.2463], ["Zr", 0.1133, 0.7776, 0.294], ["O", 0.628, 0.998, 0.103], ["O", 0.9756, 0.3264, 0.6762], ["Zr", 0.5256, 0.7288, 0.4239], ["O", 0.0742, 0.1048, 0.0376], ["O", 0.4518, 0.2582, 0.4624], ["Zr", 0.75, 0.7226, 0.7114], ["O", 0.7814, 0.0745, 0.5225], ["Zr", 0.8096, 0.7532, 0.4319], ["O", 0.8086, 0.2733, 0.1369], ["Zr", 0.8927, 0.9276, 0.8536], ["O", 0.1943, 0.1795, 0.855], ["Ga", 0.2647, 0.3178, 0.7986], ["Zr", 0.1986, 0.5644, 0.8872], ["O", 0.6921, 0.4145, 0.551], ["O", 0.6116, 0.1394, 0.3241], ["O", 0.162, 0.9233, 0.3919], ["O", 0.8424, 0.7481, 0.8701], ["Zr", 0.1986, 0.8347, 0.7783], ["Zr", 0.3735, 0.3669, 0.0884], ["O", 0.4404, 0.6589, 0.5492], ["O", 0.456, 0.903, 0.4266], ["O", 0.796, 0.5311, 0.1131], ["O", 0.1358, 0.3888, 0.8842], ["Ga", 0.1365, 0.8176, 0.0447], ["O", 0.3143, 0.7555, 0.3516], ["O", 0.8537, 0.0785, 0.2592], ["O", 0.3141, 0.9771, 0.7541], ["O", 0.9584, 0.7821, 0.3577], ["O", 0.2773, 0.1844, 0.3384], ["O", 0.8934, 0.7347, 0.5934], ["O", 0.9557, 0.8703, 0.0154], ["O", 0.1248, 0.7229, 0.9153], ["O", 0.6996, 0.4184, 0.2962], ["Ga", 0.9053, 0.4112, 0.086], ["O", 0.467, 0.2217, 0.161], ["O", 0.4805, 0.5911, 0.3011], ["Ga", 0.1066, 0.246, 0.9752], ["Zr", 0.4438, 0.0935, 0.3855], ["Ga", 0.9802, 0.5966, 0.6123], ["O", 0.2928, 0.6764, 0.7862], ["O", 0.2743, 0.757, 0.1374], ["O", 0.6348, 0.144, 0.8082], ["O", 0.8726, 0.2777, 0.4272], ["O", 0.3948, 0.0071, 0.2172], ["O", 0.0592, 0.5667, 0.7571], ["Ga", 0.6586, 0.8652, 0.1817], ["Zr", 0.6842, 0.0507, 0.6696], ["Ga", 0.373, 0.0759, 0.6478], ["Zr", 0.6352, 0.2891, 0.1844], ["O", 0.299, 0.5321, 0.0516], ["O", 0.1069, 0.9129, 0.176], ["O", 0.0641, 0.1179, 0.5319], ["O", 0.6944, 0.6431, 0.3622], ["O", 0.5264, 0.785, 0.2219], ["O", 0.2398, 0.7914, 0.6039], ["O", 0.736, 0.9027, 0.7457], ["O", 0.8473, 0.0554, 0.9785], ["O", 0.7779, 0.3688, 0.8321], ["Ga", 0.0756, 0.4984, 0.4034], ["Ga", 0.7415, 0.0481, 0.3659], ["Ga", 0.3172, 0.3455, 0.4058], ["Zr", 0.8922, 0.6835, 0.0388], ["O", 0.7216, 0.8911, 0.3387], ["O", 0.9458, 0.2975, 0.9582], ["O", 0.3036, 0.0426, 0.5067], ["O", 0.0353, 0.9072, 0.766], ["O", 0.1259, 0.5804, 0.5373], ["O", 0.7388, 0.7364, 0.1303], ["Ga", 0.793, 0.4226, 0.4328], ["Ga", 0.2965, 0.874, 0.4807], ["O", 0.3289, 0.4162, 0.2588], ["O", 0.8416, 0.5472, 0.7014], ["Ga", 0.4865, 0.0712, 0.0989], ["Zr", 0.6473, 0.5743, 0.2052], ["Zr", 0.6766, 0.4584, 0.7141], ["Zr", 0.317, 0.5951, 0.2282], ["O", 0.2285, 0.9137, 0.9463], ["O", 0.4323, 0.0949, 0.9461], ["O", 0.0593, 0.1486, 0.2759], ["O", 0.9182, 0.528, 0.4508]]}, "run_times": ["r²SCAN and HSE06 on the channel's crystal in our DFT code (8 atoms): 279 s on 16 vCPUs (AMD EPYC).", "melt, quench and vibrations of the glass with PET-MAD, 6 runs (110 atoms): 1,661 to 1,994 s each on 4 vCPUs (AMD EPYC).", "r²SCAN relaxation of the glass in our DFT code, 6 runs (110 atoms): 145 to 671 s each on 16 vCPUs (AMD EPYC, Intel Xeon).", "levels of the glass in our DFT code, once with HSE06 and twice with dielectric-dependent PBE0, 6 runs (110 atoms): 253 to 833 s each on 16 vCPUs (AMD EPYC, Intel Xeon).", "melt and quench of the insulator on the channel with PET-MAD, 10 runs (254 atoms): 651 to 1,298 s each on 16 vCPUs (AMD EPYC, Intel Xeon).", "r²SCAN relaxation of the stack in our DFT code, 10 runs (254 atoms): 235 to 556 s each on 16 vCPUs (AMD EPYC, Intel Xeon)."]}